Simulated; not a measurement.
{"formula": "IrPS", "space_group": "P2_13", "property": "lattice thermal conductivity", "of": {"temperature_K": 300}, "method": {"name": "the phonons' Boltzmann equation with three-phonon, four-phonon and isotope scattering, and wave-like tunnelling between branches, on forces from r²SCAN", "program": "The DFT code, phono3py 4.13 and FourPhonon 1.3, with our own scripts for the force constants", "known_error": "In our test of r²SCAN near 300 K on 44 crystals that are bonded in three dimensions, it lay typically 13% above single crystals' measured values and 50% above polycrystals', and one in ten was off by a factor of 2."}, "notes": ["The conductivity is a mean over directions, for the perfect lattice as it is at 0 K, whether or not that survives to this temperature.", "The force constants were fitted to the forces in 90 randomly displaced supercells, with Born charges found by perturbation theory with r²SCAN.", "The strongest bonds set the cubic forces' share, which says little of a loosely held atom.", "The carriers' medians are weighted by the heat that each mode carries, and that of the free path needn't be the product of the other two. These medians follow whichever modes still carry the heat, so more scattering can raise them.", "Branches are counted from the lowest at each wavevector.", "The phonons' mesh has 729 wavevectors, and a listed mode's share of the heat is that of all its equivalent wavevectors together. The modes nearest Γ also stand for the longer waves that the mesh misses, so their shares, and those of the lowest frequencies, depend on the mesh.", "The grains' walls are taken to scatter every phonon.", "The crystal is taken as perfectly ordered, and any mixing of its elements on one kind of site, as in a solid solution, would usually lower the conductivity, and greatly if their masses differ widely.", "Wavevectors q are in the reciprocal axes of the conventional cell.", "The values leave out spin–orbit coupling.", "The remaining notes are on the crystal's structure and ground state.", "The gap in r²SCAN is typically 20 to 30% too narrow, by our tests."], "values": {"conductivity_W_per_m_K": 52, "isotopically_pure_conductivity_W_per_m_K": 53, "conductivity_in_100_nm_grains_W_per_m_K": 17, "frequency_below_which_heat_is_carried_in_100_nm_grains_cm-1": {"50%": 111, "90%": 176}, "percent_of_heat_by_the_lowest_three_branches_in_100_nm_grains": 70, "lattice_thermal_diffusivity_mm2_per_s": 23, "isochoric_heat_capacity_MJ_per_m3_K": 2.25, "heat_carriers": {"median_free_path_nm": 270, "median_speed_km_per_s": 3.4, "median_lifetime_ps": 69, "percent_of_heat_capacity_that_carries_half_the_heat": 2.0}, "frequency_below_which_heat_is_carried_cm-1": {"50%": 91, "90%": 139}, "percent_of_heat_by_frequency_cm-1": {"0 to 40": 6, "40 to 60": 17, "60 to 80": 16, "80 to 100": 25, "100 to 120": 16, "120 to 140": 11, "140 to 160": 4, "160 to 180": 2, "over 180": 3}, "percent_of_heat_by_branch": {"1": 35, "2": 27, "3": 24, "4": 5, "5": 2, "6": 0, "7 to 36": 7}, "modes_that_carry_the_most_heat": [{"branch": 3, "at": "q = (1/9, 1/9, 0)", "equivalent_wavevectors": 12, "frequency_cm-1": 58, "speed_km_per_s": 6.0, "lifetime_ps": 100, "percent_of_heat": 4.0}, {"branch": 3, "at": "q = (1/9, 0, 0)", "equivalent_wavevectors": 6, "frequency_cm-1": 45, "speed_km_per_s": 6.7, "lifetime_ps": 110, "percent_of_heat": 3.1}, {"branch": 3, "at": "q = (2/9, 1/9, 1/9)", "equivalent_wavevectors": 24, "frequency_cm-1": 96, "speed_km_per_s": 5.0, "lifetime_ps": 64, "percent_of_heat": 2.8}, {"branch": 3, "at": "q = (1/9, 1/9, 1/9)", "equivalent_wavevectors": 8, "frequency_cm-1": 68, "speed_km_per_s": 5.6, "lifetime_ps": 130, "percent_of_heat": 2.7}, {"branch": 1, "at": "q = (1/9, 1/9, 0)", "equivalent_wavevectors": 12, "frequency_cm-1": 32, "speed_km_per_s": 3.5, "lifetime_ps": 150, "percent_of_heat": 2.1}, {"branch": 1, "at": "q = (2/9, 2/9, 1/9)", "equivalent_wavevectors": 24, "frequency_cm-1": 73, "speed_km_per_s": 3.8, "lifetime_ps": 91, "percent_of_heat": 2.0}, {"branch": 2, "at": "q = (1/3, 1/9, 1/9)", "equivalent_wavevectors": 24, "frequency_cm-1": 82, "speed_km_per_s": 3.7, "lifetime_ps": 92, "percent_of_heat": 1.9}, {"branch": 2, "at": "q = (2/9, 1/9, 1/9)", "equivalent_wavevectors": 24, "frequency_cm-1": 65, "speed_km_per_s": 4.0, "lifetime_ps": 70, "percent_of_heat": 1.8}], "heat_capacity_weighted_anharmonic_linewidth_percent_of_frequency": 0.18, "cubic_forces_at_classical_thermal_displacements_percent_of_harmonic": 9, "four_phonon_percent_of_heat_carrying_phonons_scattering": 2, "tunnelling_percent_of_conductivity": 0}, "structure": {"cell": {"a": 5.667}, "sites": [["Ir", "4a", 0.2562, 0.2562, 0.2562], ["P", "4a", 0.8616, 0.8616, 0.8616], ["S", "4a", 0.64, 0.64, 0.64]], "relaxed_in": "r²SCAN", "starting_structure": "a calculated one from the Materials Project"}, "ground_state": {"method": "r²SCAN", "program": "dft", "energy_above_hull_meV_per_atom": 14, "magnetic_order": "none"}, "notes_on_the_results": {"notes": ["The conductivity would be 3% higher without four-phonon scattering, and 1% higher in the relaxation-time approximation.", "Our own correction for the longest sound waves, which phono3py's mesh samples poorly, gives 8% of the conductivity.", "By the fitted force constants, the lowest optical mode at Γ is 139 cm⁻¹, with 92% of its kinetic energy on Ir; and the lowest mode of the waves that double the cell, at X, is 98 cm⁻¹, moving the atoms mostly across the wavevector, with 81% of its kinetic energy on Ir and 10% on P. A mode can be low because its atoms are heavy, so these shares needn't show which atom is held most loosely.", "A separate calculation of its harmonic spectrum, by frozen waves, found no imaginary mode at its own wavevectors.", "The remaining notes are on the crystal's structure and ground state.", "The crystal lies 14 meV per atom above another structure of this formula, one built by analogy with a form of IrSbS, in space group Pca2_1."]}, "run_times": {"this_property": ["Drawing of randomly displaced supercells: 2 s on 4 vCPUs (Intel Xeon).", "r²SCAN single point, 68 runs: from 7 s (60 atoms, 6 k-points) to 22 s (60 atoms, 12 k-points) on 16 vCPUs, summing to 13 min.", "r²SCAN single point, 26 runs: from 15 s (36 atoms, 2×2×2 k-mesh) to 23 s (60 atoms, 4 k-points) on 4 vCPUs (AMD EPYC), summing to 8.9 min.", "r²SCAN DFPT permittivity and Born charges with their ground state (12 atoms, 5×5×5 k-mesh, further k-points of its own for the field's response): 12 s on 16 vCPUs (AMD EPYC).", "phono3py and FourPhonon, phonon Boltzmann transport with three-phonon scattering and randomly sampled four-phonon processes, after a fit of force constants to given forces (12 atoms, 729 three-phonon q-points): 92 s on 16 vCPUs (AMD EPYC).", "Together these used 4.4 vCPU-hours."]}}